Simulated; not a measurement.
{"material": "TiN(001) on HfSi₂(101) (C49 structure)", "family": "metal films on silicides and a germanide", "design": {"metal": "TiN(001)", "substrate": "HfSi2(101)"}, "interface": "TiN(001) on HfSi₂(101) (C49 structure)", "metal_structure": "rock salt", "model": "A clean film on a clean face, at 0 K. It is strained to a common cell with at least six of its atoms to a layer, and never to a smaller one or a multiple of that, even where the two lattices match, so it usually meets the face at many different sites. The work of adhesion is the work to part them, or twice the metal's surface energy if that is less. The contact angle follows from it by the Young–Dupré equation.", "method": "r²SCAN+rVV10 with PAW at 450 eV, in the DFT code. The learned potential PET-MAD searched for the face's reconstruction and the film's placing, and DFT relaxed the lowest that it found, with the ceramic's lower half held and the film's outer layers rigid. There is no dipole correction. Each material's crystal and surface energy, and an insulator's band edges, were calculated once beforehand, and aren't among this design's timed runs.", "check_against_measurements": {"summary": "No measurement of wetting was found for these crystals, so the values are unchecked. On insulating oxides and halides, the same method's changes were 0.73 J/m² off, against 0.84 for predicting none.", "properties": {}}, "warnings": ["The film is perfectly ordered, and none of its elements is let gather at a face. Its contact angle is only formal."], "work_of_adhesion_J_per_m2": 1.58, "work_to_part_J_per_m2": 1.58, "work_to_part_before_sides_relax_J_per_m2": 2.17, "work_to_part_by_PET_MAD_J_per_m2": 0.93, "given_back_as_sides_relax_J_per_m2": {"film": 0.4, "ceramic": 0.2}, "contact_angle_degrees": 97, "metal_surface_energy_J_per_m2": 1.78, "ceramic_surface_energy_mean_of_both_faces_J_per_m2": 1.95, "first_layer_above_highest_ceramic_atom_angstrom": 2.33, "first_layer_to_nearest_ceramic_atom": {"N–Hf": {"least_angstrom": 2.29, "mean_angstrom": 3.47, "film_atoms": 17, "film_atoms_near_the_least": 4, "near_means_within_angstrom": 0.35}, "N–Si": {"least_angstrom": 2.66, "mean_angstrom": 3.1, "film_atoms": 17, "film_atoms_near_the_least": 7, "near_means_within_angstrom": 0.35}, "Ti–Hf": {"least_angstrom": 2.9, "mean_angstrom": 3.45, "film_atoms": 17, "film_atoms_near_the_least": 7, "near_means_within_angstrom": 0.35}, "Ti–Si": {"least_angstrom": 2.55, "mean_angstrom": 3.08, "film_atoms": 17, "film_atoms_near_the_least": 8, "near_means_within_angstrom": 0.35}}, "in_the_top_angstrom_of_a_cell_of_the_bare_face": "4 Si and 2 Hf", "area_angstrom2": 149.7, "film_principal_strains": [0.0339, -0.0457], "angle_as_laid_between_film_shortest_in_plane_bond_and_face_shortest_repeat_degrees": 12.2, "k_mesh": [3, 2, 1], "crystals": ["HfSi₂ is indexed in Cmcm, with a = 3.652 Å, b = 14.527 Å, c = 3.636 Å, as DFT relaxed it. It started from the Crystallography Open Database's entry 1538646, which PET-MAD relaxed first."], "structure_relaxed_by_PET_MAD": {"cell_angstrom": [[-10.306, 0.0, 0.0], [-5.153, -14.527, 0.0], [0.0, 0.0, 27.723]], "elements": ["Hf", "Hf", "Hf", "Hf", "Si", "Si", "Si", "Si", "Si", "Si", "Si", "Si", "Hf", "Hf", "Si", "Si", "Si", "Si", "Hf", "Hf", "Si", "Si", "Si", "Si", "Hf", "Hf", "Hf", "Hf", "Si", "Si", "Si", "Si", "Si", "Si", "Si", "Si", "Hf", "Hf", "Hf", "Hf", "Si", "Si", "Si", "Si", "Si", "Si", "Si", "Si", "Hf", "Hf", "Hf", "Hf", "Si", "Si", "Si", "Si", "Si", "Si", "Si", "Si", "Hf", "Hf", "Hf", "Hf", "Si", "Si", "Si", "Si", "Si", "Si", "Si", "Si", "Hf", "Hf", "Si", "Si", "Si", "Si", "Hf", "Hf", "Si", "Si", "Si", "Si", "Ti", "Ti", "Ti", "Ti", "Ti", "Ti", "Ti", "Ti", "Ti", "Ti", "Ti", "Ti", "Ti", "Ti", "Ti", "Ti", "Ti", "N", "N", "N", "N", "N", "N", "N", "N", "N", "N", "N", "N", "N", "N", "N", "N", "N", "Ti", "Ti", "Ti", "Ti", "Ti", "Ti", "Ti", "Ti", "Ti", "Ti", "Ti", "Ti", "Ti", "Ti", "Ti", "Ti", "Ti", "N", "N", "N", "N", "N", "N", "N", "N", "N", "N", "N", "N", "N", "N", "N", "N", "N", "Ti", "Ti", "Ti", "Ti", "Ti", "Ti", "Ti", "Ti", "Ti", "Ti", "Ti", "Ti", "Ti", "Ti", "Ti", "Ti", "Ti", "N", "N", "N", "N", "N", "N", "N", "N", "N", "N", "N", "N", "N", "N", "N", "N", "N", "Ti", "Ti", "Ti", "Ti", "Ti", "Ti", "Ti", "Ti", "Ti", "Ti", "Ti", "Ti", "Ti", "Ti", "Ti", "Ti", "Ti", "N", "N", "N", "N", "N", "N", "N", "N", "N", "N", "N", "N", "N", "N", "N", "N", "N"], "positions_angstrom": [[-9.651, -5.792, 5.807], [-4.498, -5.792, 5.807], [-7.074, -1.471, 5.807], [-1.922, -1.471, 5.807], [-9.644, -0.681, 5.5], [-4.491, -0.681, 5.5], [-7.067, -6.581, 5.5], [-12.22, -6.581, 5.5], [-9.581, -10.792, 5.818], [-4.428, -10.792, 5.818], [-7.005, -10.997, 5.82], [-12.158, -10.997, 5.82], [-8.407, -13.024, 6.955], [-13.56, -13.024, 6.955], [-8.412, -8.145, 6.636], [-3.259, -8.145, 6.636], [-8.357, -3.638, 6.901], [-3.204, -3.638, 6.901], [-5.831, -8.766, 6.955], [-10.984, -8.766, 6.955], [-5.835, -13.646, 6.636], [-10.988, -13.646, 6.636], [-5.781, -3.625, 6.9], [-10.934, -3.625, 6.9], [-7.046, -5.776, 8.207], [-12.198, -5.776, 8.207], [-9.622, -1.487, 8.206], [-4.469, -1.487, 8.206], [-7.019, -0.695, 8.241], [-1.866, -0.695, 8.241], [-9.595, -6.57, 8.241], [-4.442, -6.57, 8.241], [-7.079, -10.893, 8.236], [-12.232, -10.893, 8.236], [-9.656, -10.898, 8.235], [-4.503, -10.898, 8.235], [-5.772, -12.995, 9.508], [-10.925, -12.995, 9.508], [-8.348, -8.795, 9.508], [-3.195, -8.795, 9.508], [-5.772, -8.04, 9.508], [-10.925, -8.04, 9.508], [-8.348, -13.75, 9.508], [-13.501, -13.75, 9.508], [-5.772, -3.636, 9.508], [-10.925, -3.636, 9.508], [-8.348, -3.628, 9.508], [-3.195, -3.628, 9.508], [-9.681, -5.736, 10.822], [-4.515, -5.723, 10.789], [-7.102, -1.53, 10.789], [-1.939, -1.52, 10.833], [-9.709, -0.683, 10.788], [-4.566, -0.657, 10.807], [-7.111, -6.528, 10.788], [-12.293, -6.624, 10.811], [-9.612, -10.876, 10.776], [-4.491, -10.912, 10.764], [-7.054, -10.906, 10.764], [-12.169, -10.875, 10.772], [-8.328, -13.01, 12.021], [-13.486, -12.96, 11.962], [-5.762, -8.845, 11.991], [-10.832, -8.761, 12.036], [-8.267, -8.051, 12.345], [-3.126, -8.553, 12.407], [-5.763, -13.554, 12.325], [-10.883, -13.359, 12.435], [-8.386, -3.621, 12.115], [-3.179, -3.634, 12.164], [-5.793, -3.626, 12.253], [-10.939, -3.636, 12.379], [-6.894, -5.816, 13.349], [-12.281, -6.029, 13.344], [-7.169, -0.519, 13.235], [-2.05, -0.669, 13.402], [-6.994, -10.979, 13.221], [-12.161, -10.926, 13.238], [-9.666, -1.266, 13.365], [-4.694, -1.422, 13.327], [-9.584, -6.4, 13.444], [-4.47, -6.787, 13.2], [-9.567, -10.879, 13.221], [-4.394, -10.927, 13.228], [-21.01, -7.208, 15.842], [-13.161, -8.897, 15.893], [-17.1, -8.076, 15.927], [-15.593, -10.582, 15.774], [-14.052, -13.09, 15.881], [-19.534, -9.732, 15.921], [-17.986, -12.278, 15.898], [-16.515, -14.831, 15.878], [-14.964, -17.486, 15.976], [-21.937, -11.398, 15.891], [-20.411, -13.905, 15.951], [-18.835, -16.558, 15.962], [-17.386, -19.015, 15.992], [-22.823, -15.69, 15.757], [-21.328, -18.227, 15.826], [-14.66, -6.256, 15.74], [-18.696, -5.476, 15.902], [-19.065, -7.654, 15.922], [-21.487, -9.276, 15.877], [-15.123, -8.454, 15.86], [-13.612, -10.996, 15.925], [-22.382, -13.519, 15.873], [-17.552, -10.124, 15.883], [-16.028, -12.719, 15.871], [-14.542, -15.302, 15.65], [-23.305, -17.838, 15.84], [-19.971, -11.862, 15.88], [-18.452, -14.353, 15.964], [-16.926, -17.013, 15.924], [-10.283, -4.959, 15.931], [-20.803, -16.102, 15.654], [-19.353, -18.658, 15.852], [-12.653, -6.673, 15.662], [-16.696, -5.863, 15.641], [-10.264, -5.023, 18.023], [-12.705, -6.72, 17.912], [-16.632, -5.858, 17.89], [-15.115, -8.414, 17.973], [-13.617, -10.995, 18.002], [-19.074, -7.589, 18.006], [-17.532, -10.132, 18.004], [-16.028, -12.716, 17.989], [-14.501, -15.261, 17.913], [-21.489, -9.263, 18.001], [-19.978, -11.854, 18.015], [-18.438, -14.393, 18.019], [-16.933, -16.96, 18.029], [-22.404, -13.57, 17.985], [-20.891, -16.128, 17.912], [-19.389, -18.711, 17.98], [-23.282, -17.813, 17.964], [-21.04, -7.142, 17.957], [-13.152, -8.852, 17.945], [-17.086, -7.994, 17.956], [-15.575, -10.569, 17.944], [-14.058, -13.134, 17.935], [-19.518, -9.725, 17.975], [-17.993, -12.258, 17.96], [-16.471, -14.845, 17.974], [-14.954, -17.394, 17.982], [-21.943, -11.411, 17.976], [-20.426, -13.991, 17.974], [-18.914, -16.542, 17.985], [-17.399, -19.117, 17.989], [-22.844, -15.688, 17.916], [-21.333, -18.256, 17.923], [-14.669, -6.296, 17.909], [-18.597, -5.449, 17.973], [-21.028, -7.146, 20.11], [-13.148, -8.855, 20.11], [-17.088, -8.001, 20.11], [-15.572, -10.564, 20.11], [-14.057, -13.128, 20.11], [-19.513, -9.71, 20.11], [-17.997, -12.273, 20.11], [-16.482, -14.837, 20.11], [-14.966, -17.4, 20.11], [-21.938, -11.418, 20.11], [-20.422, -13.982, 20.11], [-18.907, -16.546, 20.11], [-17.391, -19.109, 20.11], [-22.847, -15.691, 20.11], [-21.332, -18.255, 20.11], [-14.663, -6.292, 20.11], [-18.604, -5.437, 20.11], [-19.058, -7.573, 20.11], [-21.483, -9.282, 20.11], [-15.118, -8.428, 20.11], [-13.602, -10.991, 20.11], [-22.392, -13.555, 20.11], [-17.543, -10.137, 20.11], [-16.027, -12.7, 20.11], [-14.512, -15.264, 20.11], [-23.302, -17.827, 20.11], [-19.968, -11.846, 20.11], [-18.452, -14.409, 20.11], [-16.936, -16.973, 20.11], [-10.268, -5.01, 20.11], [-20.877, -16.118, 20.11], [-19.361, -18.682, 20.11], [-12.693, -6.719, 20.11], [-16.633, -5.864, 20.11], [-10.268, -5.01, 22.223], [-12.693, -6.719, 22.223], [-16.633, -5.864, 22.223], [-15.118, -8.428, 22.223], [-13.602, -10.991, 22.223], [-19.058, -7.573, 22.223], [-17.543, -10.137, 22.223], [-16.027, -12.7, 22.223], [-14.512, -15.264, 22.223], [-21.483, -9.282, 22.223], [-19.968, -11.846, 22.223], [-18.452, -14.409, 22.223], [-16.936, -16.973, 22.223], [-22.392, -13.555, 22.223], [-20.877, -16.118, 22.223], [-19.361, -18.682, 22.223], [-23.302, -17.827, 22.223], [-21.028, -7.146, 22.223], [-13.148, -8.855, 22.223], [-17.088, -8.001, 22.223], [-15.572, -10.564, 22.223], [-14.057, -13.128, 22.223], [-19.513, -9.71, 22.223], [-17.997, -12.273, 22.223], [-16.482, -14.837, 22.223], [-14.966, -17.4, 22.223], [-21.938, -11.418, 22.223], [-20.422, -13.982, 22.223], [-18.907, -16.546, 22.223], [-17.391, -19.109, 22.223], [-22.847, -15.691, 22.223], [-21.332, -18.255, 22.223], [-14.663, -6.292, 22.223], [-18.604, -5.437, 22.223]]}, "structure_relaxed_by_DFT": {"cell_angstrom": [[-10.306, 0.0, 0.0], [-5.153, -14.527, 0.0], [0.0, 0.0, 27.723]], "elements": ["Hf", "Hf", "Hf", "Hf", "Si", "Si", "Si", "Si", "Si", "Si", "Si", "Si", "Hf", "Hf", "Si", "Si", "Si", "Si", "Hf", "Hf", "Si", "Si", "Si", "Si", "Hf", "Hf", "Hf", "Hf", "Si", "Si", "Si", "Si", "Si", "Si", "Si", "Si", "Hf", "Hf", "Hf", "Hf", "Si", "Si", "Si", "Si", "Si", "Si", "Si", "Si", "Hf", "Hf", "Hf", "Hf", "Si", "Si", "Si", "Si", "Si", "Si", "Si", "Si", "Hf", "Hf", "Hf", "Hf", "Si", "Si", "Si", "Si", "Si", "Si", "Si", "Si", "Hf", "Hf", "Si", "Si", "Si", "Si", "Hf", "Hf", "Si", "Si", "Si", "Si", "Ti", "Ti", "Ti", "Ti", "Ti", "Ti", "Ti", "Ti", "Ti", "Ti", "Ti", "Ti", "Ti", "Ti", "Ti", "Ti", "Ti", "N", "N", "N", "N", "N", "N", "N", "N", "N", "N", "N", "N", "N", "N", "N", "N", "N", "Ti", "Ti", "Ti", "Ti", "Ti", "Ti", "Ti", "Ti", "Ti", "Ti", "Ti", "Ti", "Ti", "Ti", "Ti", "Ti", "Ti", "N", "N", "N", "N", "N", "N", "N", "N", "N", "N", "N", "N", "N", "N", "N", "N", "N", "Ti", "Ti", "Ti", "Ti", "Ti", "Ti", "Ti", "Ti", "Ti", "Ti", "Ti", "Ti", "Ti", "Ti", "Ti", "Ti", "Ti", "N", "N", "N", "N", "N", "N", "N", "N", "N", "N", "N", "N", "N", "N", "N", "N", "N", "Ti", "Ti", "Ti", "Ti", "Ti", "Ti", "Ti", "Ti", "Ti", "Ti", "Ti", "Ti", "Ti", "Ti", "Ti", "Ti", "Ti", "N", "N", "N", "N", "N", "N", "N", "N", "N", "N", "N", "N", "N", "N", "N", "N", "N"], "positions_angstrom": [[-9.651, -5.792, 5.807], [-4.498, -5.792, 5.807], [-7.074, -1.471, 5.807], [-1.922, -1.471, 5.807], [-9.644, -0.681, 5.5], [-4.491, -0.681, 5.5], [-7.067, -6.581, 5.5], [-12.22, -6.581, 5.5], [-9.581, -10.792, 5.818], [-4.428, -10.792, 5.818], [-7.005, -10.997, 5.82], [-12.158, -10.997, 5.82], [-8.407, -13.024, 6.955], [-13.56, -13.024, 6.955], [-8.412, -8.145, 6.636], [-3.259, -8.145, 6.636], [-8.357, -3.638, 6.901], [-3.204, -3.638, 6.901], [-5.831, -8.766, 6.955], [-10.984, -8.766, 6.955], [-5.835, -13.646, 6.636], [-10.988, -13.646, 6.636], [-5.781, -3.625, 6.9], [-10.934, -3.625, 6.9], [-7.046, -5.776, 8.207], [-12.198, -5.776, 8.207], [-9.622, -1.487, 8.206], [-4.469, -1.487, 8.206], [-7.019, -0.695, 8.241], [-1.866, -0.695, 8.241], [-9.595, -6.57, 8.241], [-4.442, -6.57, 8.241], [-7.079, -10.893, 8.236], [-12.232, -10.893, 8.236], [-9.656, -10.898, 8.235], [-4.503, -10.898, 8.235], [-5.772, -12.995, 9.508], [-10.925, -12.995, 9.508], [-8.348, -8.795, 9.508], [-3.195, -8.795, 9.508], [-5.772, -8.04, 9.508], [-10.925, -8.04, 9.508], [-8.348, -13.75, 9.508], [-13.501, -13.75, 9.508], [-5.772, -3.636, 9.508], [-10.925, -3.636, 9.508], [-8.348, -3.628, 9.508], [-3.195, -3.628, 9.508], [-9.668, -5.74, 10.813], [-4.506, -5.743, 10.78], [-7.096, -1.509, 10.796], [-1.932, -1.504, 10.838], [-9.695, -0.713, 10.778], [-4.541, -0.673, 10.819], [-7.111, -6.542, 10.786], [-12.272, -6.594, 10.801], [-9.619, -10.862, 10.791], [-4.51, -10.904, 10.755], [-7.067, -10.915, 10.779], [-12.185, -10.878, 10.761], [-8.322, -12.996, 12.058], [-13.486, -12.957, 11.989], [-5.761, -8.825, 12.002], [-10.827, -8.72, 12.023], [-8.258, -8.115, 12.355], [-3.113, -8.523, 12.37], [-5.761, -13.69, 12.268], [-10.863, -13.494, 12.356], [-8.373, -3.623, 12.137], [-3.207, -3.634, 12.181], [-5.79, -3.646, 12.221], [-10.941, -3.643, 12.364], [-6.854, -5.852, 13.352], [-12.253, -6.064, 13.368], [-7.198, -0.459, 13.28], [-2.085, -0.702, 13.442], [-7.069, -10.891, 13.271], [-12.211, -10.787, 13.229], [-9.652, -1.29, 13.377], [-4.74, -1.467, 13.367], [-9.552, -6.464, 13.424], [-4.445, -6.814, 13.206], [-9.66, -10.867, 13.282], [-4.384, -10.857, 13.202], [-20.978, -7.237, 15.765], [-13.126, -9.001, 15.747], [-17.043, -8.111, 15.8], [-15.556, -10.657, 15.633], [-13.994, -13.133, 15.733], [-19.489, -9.76, 15.752], [-17.931, -12.288, 15.757], [-16.456, -14.831, 15.799], [-14.924, -17.527, 15.849], [-21.889, -11.452, 15.73], [-20.348, -13.952, 15.834], [-18.795, -16.601, 15.846], [-17.34, -19.038, 15.872], [-22.786, -15.787, 15.7], [-21.284, -18.266, 15.732], [-14.607, -6.229, 15.68], [-18.646, -5.507, 15.817], [-19.01, -7.674, 15.835], [-21.44, -9.309, 15.798], [-15.069, -8.496, 15.795], [-13.566, -11.063, 15.855], [-22.335, -13.563, 15.813], [-17.513, -10.142, 15.82], [-15.981, -12.766, 15.792], [-14.503, -15.364, 15.602], [-23.256, -17.867, 15.778], [-19.915, -11.93, 15.821], [-18.411, -14.401, 15.887], [-16.879, -17.036, 15.851], [-10.243, -5.002, 15.838], [-20.764, -16.151, 15.591], [-19.315, -18.7, 15.784], [-12.61, -6.685, 15.596], [-16.652, -5.89, 15.586], [-10.233, -5.087, 17.915], [-12.661, -6.747, 17.776], [-16.591, -5.903, 17.764], [-15.072, -8.465, 17.866], [-13.571, -11.043, 17.881], [-19.022, -7.628, 17.881], [-17.494, -10.176, 17.888], [-15.977, -12.736, 17.894], [-14.456, -15.301, 17.777], [-21.447, -9.312, 17.885], [-19.925, -11.864, 17.896], [-18.399, -14.428, 17.898], [-16.875, -16.973, 17.93], [-22.358, -13.604, 17.887], [-20.836, -16.155, 17.776], [-19.339, -18.738, 17.904], [-23.242, -17.852, 17.892], [-21.001, -7.191, 17.869], [-13.109, -8.897, 17.816], [-17.041, -8.034, 17.854], [-15.531, -10.606, 17.862], [-14.013, -13.173, 17.829], [-19.475, -9.755, 17.865], [-17.948, -12.3, 17.861], [-16.424, -14.865, 17.887], [-14.913, -17.437, 17.88], [-21.896, -11.452, 17.865], [-20.382, -14.018, 17.871], [-18.868, -16.576, 17.886], [-17.355, -19.143, 17.89], [-22.8, -15.728, 17.844], [-21.291, -18.292, 17.826], [-14.626, -6.329, 17.834], [-18.555, -5.484, 17.881], [-20.987, -7.181, 20.01], [-13.106, -8.89, 20.01], [-17.046, -8.036, 20.01], [-15.531, -10.599, 20.01], [-14.015, -13.163, 20.01], [-19.471, -9.745, 20.01], [-17.956, -12.308, 20.01], [-16.44, -14.872, 20.01], [-14.924, -17.436, 20.01], [-21.896, -11.454, 20.01], [-20.38, -14.017, 20.01], [-18.865, -16.581, 20.01], [-17.349, -19.144, 20.01], [-22.805, -15.726, 20.01], [-21.29, -18.29, 20.01], [-14.621, -6.327, 20.01], [-18.562, -5.472, 20.01], [-19.016, -7.608, 20.01], [-21.441, -9.318, 20.01], [-15.076, -8.463, 20.01], [-13.56, -11.027, 20.01], [-22.351, -13.59, 20.01], [-17.501, -10.172, 20.01], [-15.985, -12.736, 20.01], [-14.47, -15.299, 20.01], [-23.26, -17.863, 20.01], [-19.926, -11.881, 20.01], [-18.41, -14.445, 20.01], [-16.895, -17.008, 20.01], [-10.226, -5.045, 20.01], [-20.835, -16.154, 20.01], [-19.32, -18.717, 20.01], [-12.651, -6.754, 20.01], [-16.592, -5.9, 20.01], [-10.226, -5.045, 22.123], [-12.651, -6.754, 22.123], [-16.592, -5.9, 22.123], [-15.076, -8.463, 22.123], [-13.56, -11.027, 22.123], [-19.016, -7.608, 22.123], [-17.501, -10.172, 22.123], [-15.985, -12.736, 22.123], [-14.47, -15.299, 22.123], [-21.441, -9.318, 22.123], [-19.926, -11.881, 22.123], [-18.41, -14.445, 22.123], [-16.895, -17.008, 22.123], [-22.351, -13.59, 22.123], [-20.835, -16.154, 22.123], [-19.32, -18.717, 22.123], [-23.26, -17.863, 22.123], [-20.987, -7.181, 22.123], [-13.106, -8.89, 22.123], [-17.046, -8.036, 22.123], [-15.531, -10.599, 22.123], [-14.015, -13.163, 22.123], [-19.471, -9.745, 22.123], [-17.956, -12.308, 22.123], [-16.44, -14.872, 22.123], [-14.924, -17.436, 22.123], [-21.896, -11.454, 22.123], [-20.38, -14.017, 22.123], [-18.865, -16.581, 22.123], [-17.349, -19.144, 22.123], [-22.805, -15.726, 22.123], [-21.29, -18.29, 22.123], [-14.621, -6.327, 22.123], [-18.562, -5.472, 22.123]]}, "run_times": ["search of a film's placings with PET-MAD (220 atoms): 191 s on 16 vCPUs (AMD EPYC).", "r²SCAN+rVV10 relaxation of a slab, 5 runs (84 to 220 atoms): 78 to 869 s each on 16 vCPUs (AMD EPYC)."]}